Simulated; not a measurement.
{"formula": "Sc10Ga3Sb3", "space_group": "P-62m", "property": "a calculation that gave no result", "of": {"calculation": "magnetocrystalline anisotropy", "settings": {"functional": "r2SCAN", "self-consistent": false}}, "method": {"name": "magnetocrystalline anisotropy, for the crystal as relaxed in r²SCAN", "program": "dft"}, "caution": "The crystal's structure or ground state is in some doubt; see the notes after the results.", "structure": {"cell": {"a": 8.205, "c": 6.008}, "sites": [["Sc", "3f", 0.2393, 0, 0], ["Sc", "3g", 0.7636, 0, 0.5], ["Sc", "4h", "1/3", "2/3", 0.238], ["Ga", "3f", 0.6086, 0, 0], ["Sb", "3g", 0.3977, 0, 0.5]], "relaxed_in": "r²SCAN", "starting_structure": "a calculated one, made by putting other elements into a structure from the Materials Project or the Crystallography Open Database and relaxing it with the learned potential PET-OMat"}, "ground_state": {"method": "r²SCAN", "program": "dft", "energy_above_hull_meV_per_atom": 0, "magnetic_order": "ferromagnetic", "kind_of_order_is_decided_in_this_method": false}, "notes_on_the_results": {"notes": ["The anisotropy is not settled, since the spins' response to spin–orbit coupling could not be solved.", "The remaining notes are on the crystal's structure and ground state.", "The magnetic order is undecided, since the lowest states are too close to rank with confidence. DFT often gives a metal weak moments that the real one lacks, so this one's may not be real."]}, "run_times": {"this_calculation": ["r²SCAN single point with force-theorem magnetic anisotropy, stopped by an error (16 atoms, 150 k-points, spin-polarised): 1.8 min on 16 vCPUs (AMD EPYC)."]}}